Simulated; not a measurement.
{"formula": "NaAlAs2O7", "space_group": "P2_1/c", "property": "spin–orbit splittings at the band edges", "method": {"name": "r²SCAN with spin–orbit coupling", "program": "dft", "known_error": "In our tests on 11 semiconductors with no atom heavier than tellurium, r²SCAN's split-off energies were typically 5% under the measured ones (in Carrier and Wei, arXiv:cond-mat/0403409), while its gaps are usually too narrow, and its spin splittings have had only one test against measurement (Sakano et al., arXiv:1205.3005)."}, "notes": ["The bands, and so the gap, were made self-consistent with spin–orbit coupling, with no atom moved.", "The crystal has an inversion, which with time reversal keeps every level twofold, so no band's spins are split.", "Coordinates of k are in the reciprocal axes of the conventional cell.", "The remaining notes are on the crystal's structure and ground state.", "The gap in r²SCAN is typically 20 to 30% too narrow, by our tests."], "structure": {"cell": {"a": 6.932, "b": 8.127, "c": 9.558, "beta": 107.58}, "sites": [["Na", "4e", 0.1922, 0.1389, 0.0306], ["Al", "4e", 0.2798, 0.726, 0.9939], ["As", "4e", 0.0568, 0.5358, 0.2024], ["As", "4e", 0.4847, 0.0885, 0.7078], ["O", "4e", 0.073, 0.6831, 0.0844], ["O", "4e", 0.0986, 0.6051, 0.3744], ["O", "4e", 0.1655, 0.5593, 0.8529], ["O", "4e", 0.2319, 0.1254, 0.7128], ["O", "4e", 0.3751, 0.5912, 0.6168], ["O", "4e", 0.4668, 0.5962, 0.1331], ["O", "4e", 0.4797, 0.7448, 0.8962]], "relaxed_in": "r²SCAN", "starting_structure": "a measured one from the Crystallography Open Database"}, "values": {"r²SCAN_gap_without_the_coupling_eV": 3.94, "r²SCAN_gap_with_the_coupling_eV": 3.94, "valence_top_at": "zone-boundary point k = (0.5, 0, 0)", "conduction_bottom_at": "Γ", "valence_spin_splitting_meV": 0, "valence_spin_splitting_coefficient_α_eV_Å": 0, "conduction_spin_splitting_meV": 0, "conduction_spin_splitting_coefficient_α_eV_Å": 0}, "ground_state": {"method": "r²SCAN", "program": "dft", "energy_above_hull_meV_per_atom": 0, "magnetic_order": "none"}, "notes_on_the_results": {"notes": ["Without the coupling, neither edge is a threefold level that lies clear of the other bands, so no split-off energy is given."]}, "run_times": {"this_property": ["r²SCAN+SOC single point with band energies (44 atoms, 24 k-points, with a search for the band edges over many further k-points): 37 s on 16 vCPUs (AMD EPYC)."]}}